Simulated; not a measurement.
{"formula": "AcMn2I8", "space_group": "C2/m", "property": "magnetic ground state among collinear orders", "method": {"name": "r²SCAN+U+rVV10 (U = 1.7 eV on Mn)", "program": "dft", "known_error": "On oxides and halides with a U in our tests, it told rightly whether a magnet has a net moment or is an antiferromagnet in 158 of 184, missed measured ordered moments by 0.3 μB on average, and gave an order to 10 of 11 that really have none."}, "notes": ["The moments are spins alone, and a site's is that within a sphere whose radius is about 0.4 of its atom's shortest bond.", "A label such as I2 counts that element's sites, in the structure's order.", "The values with spin–orbit coupling rest on a further run, with no atom moved and the spins started along c. All the others leave it out.", "In our tests on five chlorides and bromides, the gap in r²SCAN with a U was up to 1.5 eV too narrow.", "With spin–orbit coupling a gap in r²SCAN+U+rVV10 is usually too narrow, so it needn't be nearer the real one than the gap without."], "caution": "Some of these results are doubtful; see the notes after them.", "values": {"magnetic_order": "antiferromagnetic", "kind_of_order_is_decided_in_this_method": true, "net_moment_μB_per_formula_unit": 0.0, "site_moments_μB": {"Mn": [4.47, -4.47], "I2": [0.23, -0.23]}, "with_spin_orbit": {"sizes_of_spin_moments_μB": {"Mn": 4.47, "I": {"from": 0.0, "to": 0.21}}}, "without_it_on_the_same_k_points": {"sizes_of_spin_moments_μB": {"Mn": 4.47, "I": {"from": 0.0, "to": 0.23}}}, "list_of_orders": [{"order": "the ground state's order (spins opposed in none of the Mn–Mn pairs at 5.80 Å, half at 6.35 Å and all at 7.15 Å)", "energy_meV_per_magnetic_atom": -5.1}, {"order": "spins opposed in all of the Mn–Mn pairs at 5.80 Å, none at 6.35 Å and all at 7.15 Å", "energy_meV_per_magnetic_atom": -5.0}, {"order": "spins opposed in all of the Mn–Mn pairs at 5.80 Å, all at 6.35 Å and all at 7.15 Å", "energy_meV_per_magnetic_atom": -4.8}, {"order": "spins opposed in all of the Mn–Mn pairs at 5.80 Å, half at 6.35 Å and none at 7.15 Å", "energy_meV_per_magnetic_atom": -0.8}, {"order": "parallel spins", "energy_meV_per_magnetic_atom": 0}]}, "structure": {"cell": {"a": 12.505, "b": 11.651, "c": 7.117, "beta": 99.54}, "sites": [["Mn", "4i", 0.2304, 0, 0.6694], ["Ac", "2a", 0, 0, 0], ["I", "4i", 0.232, 0, 0.2891], ["I", "4i", 0.4465, 0, 0.7768], ["I", "8j", 0.1195, 0.1872, 0.7629]], "relaxed_in": "r²SCAN+U+rVV10 (U = 1.7 eV on Mn)", "starting_structure": "a calculated one from the Alexandria database"}, "ground_state": {"method": "r²SCAN+U+rVV10", "program": "dft", "energy_above_hull_meV_per_atom": 156}, "notes_on_the_results": {"notes": ["By their coarse meshes of k-points, the list's energies can be several meV off.", "Spins are parallel out to 5.87 Å, and opposed in half of the Mn–Mn pairs at 6.35 Å and in all at 7.12 Å. The spins form (111) layers 1.0 to 4.1 Å apart, two up and two down.", "This is the lowest state found from 17 collinear starts. The list's distances and energies, per Mn, are from rougher runs with fewer k-points, on the structure relaxed from parallel spins. With the two compared states relaxed and with the full k-points, this state lies 6.0 meV per Mn below parallel spins. The list leaves out further states, from −0.5 up.", "The ground state's band edges weren't searched for again with spin–orbit coupling, so its gap with that may be too wide."]}}